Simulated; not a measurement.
{"formula": "BaAl2(P2O7)2", "space_group": "P-1", "property": "point defect", "of": {"defect": "C on O's site", "site": ["O", "2i", 0.2259, 0.6382, 0.9772]}, "method": {"name": "r²SCAN supercell at one k-point, searched from several starting structures in PBEsol, corrected for its size, and set against HSE06's band edges", "program": "VASP 6.6.1, with our DFT code for the band edges and the permittivity, and pydefect 0.10.1 for the correction", "known_error": "Twenty-four acceptors' levels were 0.26 eV from measured ones on average, and mostly too deep; formation energies were 0.5 eV off for Schottky and Frenkel pairs, nearly all in halides, and a like calculation of neutral oxygen vacancies was 0.8 eV off."}, "notes": ["The remaining notes are on the crystal's structure and ground state.", "The gap in r²SCAN is typically 20 to 30% too narrow, by our tests."], "caution": "Some of these results are doubtful; see the notes after them.", "structure": {"cell": {"a": 6.041, "b": 6.088, "c": 7.778, "alpha": 96.59, "beta": 102.3, "gamma": 104.67}, "sites": [["Ba", "1a", 0, 0, 0], ["Al", "2i", 0.3775, 0.6907, 0.2293], ["P", "2i", 0.1808, 0.4648, 0.8073], ["P", "2i", 0.4881, 0.2444, 0.3372], ["O", "2i", 0.0747, 0.6762, 0.2627], ["O", "2i", 0.2259, 0.6382, 0.9772], ["O", "2i", 0.2464, 0.6144, 0.6593], ["O", "2i", 0.3238, 0.3692, 0.2371], ["O", "2i", 0.3328, 0.3001, 0.8288], ["O", "2i", 0.4293, 0.0077, 0.2225], ["O", "2i", 0.4789, 0.2409, 0.5271]], "relaxed_in": "r²SCAN", "starting_structure": "a guess, made by putting other elements into another crystal's structure, and relaxing or resizing it with learned potentials"}, "values": {"host_band_gap_eV": 7.47, "stable_charges": [2, 1, 0, -1, -2], "transition_levels": [{"charges": "+2/+1", "above_valence_band_eV": 1.64, "below_conduction_band_eV": 5.84}, {"charges": "+1/0", "above_valence_band_eV": 3.64, "below_conduction_band_eV": 3.83}, {"charges": "0/-1", "above_valence_band_eV": 3.85, "below_conduction_band_eV": 3.62}, {"charges": "-1/-2", "above_valence_band_eV": 6.03, "below_conduction_band_eV": 1.45}], "formation_energy_with_fermi_level_at_valence_band_top_eV": {"+2": -0.01, "+1": 1.62, "0": 5.26, "-1": 9.12, "-2": 15.15}, "formation_energy_with_fermi_level_in_mid_gap_eV": 5.26, "growth_for_these_energies": {"favours_the_defect": "most", "chemical_potentials_from_elements_at_0_K_eV": {"C": 0.0, "O": -3.42}, "in_equilibrium_with": ["elemental C", "elemental P", "solid AlPO₄ from the Materials Project", "solid Ba₂P₂O₇ from the Materials Project"]}, "unpaired_electrons": {"+2": 0, "+1": 1, "0": 0, "-1": 1, "-2": 0}, "capture_of_a_carrier": {"charge_before": 1, "captures": "electron", "zero_phonon_line_eV": 3.83, "relaxation_energy_eV": 1.44, "mean_phonon_energy_meV": 97, "huang_rhys_factor": 14.9, "classical_barrier_to_nonradiative_capture_eV": 1.0, "emission_peak_if_radiative_eV": 2.4, "emission_width_at_300_K_eV": 0.9}}, "ground_state": {"method": "r²SCAN", "program": "our DFT code", "energy_above_hull_meV_per_atom": 0, "magnetic_order": "none"}, "notes_on_the_results": {"notes": ["Charges from +2 to −2 were calculated, in a supercell of 84 atoms whose images lie 9.6 Å apart. There, at one mean-value k-point, away from Γ, VASP relaxed 17 defect structures with PBEsol, and then, with r²SCAN, the best at each charge that the defect held. A relaxation stops, often at its first step in the second functional, once it is predicted to gain under 4 meV more in the first or 8 meV in the second, and that gain is counted. One that runs out of steps may have up to 50 meV left. The size correction (after Kumagai and Oba) uses a static permittivity of 5.5 to 7.7 by axis. Of three sites it is on the one that is lowest at a charge of −2, by 0.08 and 0.11 eV in PBEsol. Its other charges were started only there, and on another site its levels may differ. Of the seven sites that O has, only three were calculated.", "Aligned by the mean electrostatic potential, HSE06's valence-band top lies 0.88 eV below r²SCAN's, and its conduction-band bottom 0.27 eV above r²SCAN's, whose gap is 6.32 eV with the supercell's settings. Unless it is said below, a deep level stays put while those edges move, so its depth changes by that edge's shift.", "At a charge of −2, it has 1 P at 1.57 Å and 1 Al at 1.90 Å, where O had 1 P at 1.52 Å and 1 Al at 1.93 Å. At a charge of −1, with one unpaired electron and 73% of the atoms' spin on one C, it has 1 P at 1.64 Å and 1 Al at 1.96 Å, where O had 1 P at 1.52 Å and 1 Al at 1.93 Å. At a charge of 0, it has 1 O at 1.61 Å, 1 P at 1.69 Å and 1 Al at 2.03 Å, where O had 1 P at 1.52 Å and 1 Al at 1.93 Å, and lies 0.6 Å off the site, and one O atom has moved 0.7 Å towards the defect's site. At a charge of +1, with one unpaired electron and 66% of the atoms' spin on one C, it has 1 O at 1.46 Å, 1 P at 1.78 Å and 1 Al at 2.09 Å, where O had 1 P at 1.52 Å and 1 Al at 1.93 Å, and lies 0.7 Å off the site, and one O atom has moved 0.8 Å towards the defect's site. At a charge of +2, it has 1 O at 1.33 Å and 1 Al at 2.12 Å, where O had 1 P at 1.52 Å and 1 Al at 1.93 Å (of which 1 P is now 1.87 Å away), and lies 0.8 Å off the site, and one O atom has moved 0.9 Å towards the defect's site.", "At a charge of +1 the defect can capture an electron from the conduction-band bottom, which frees 3.83 eV. The atoms then move, by 2.9 amu^½ Å in mass-weighted distance, and give 1.44 eV to phonons, so the emission peaks at 2.40 eV. Of that relaxation, 0.45 eV is the correction for the cell's size, mostly for the ions' polarisation beyond it. The motion and its forces are only those within the cell. By the forces that set off that motion, the phonons' mean energy is 97 meV, and so the Huang–Rhys factor is 15. That makes the band 0.88 eV wide at half its height in the cold, and 0.90 eV at 300 K. The two states' parabolas cross 1.00 eV up, which is the classical barrier to capture without light. Any error in HSE06's gap passes into these energies. Stiff modes rule the phonons' mean energy, so the Huang–Rhys factor is a lower bound. The electron is taken from its band's edge, though by this method it first traps itself in this crystal, by 0.94 eV, which would lower the zero-phonon line by as much. In our tests in GaN, this method's emission peaks were 0.15 to 0.9 eV too low.", "O₂ is taken as no richer than at 1000 K and 1 bar, and all else is at 0 K. With the Fermi level less than 0.01 eV above the valence-band top its energy is below zero, so it would form until it had pushed the Fermi level back.", "The charge 0 is stable by only 0.11 eV, which is within this method's error, so it may not be stable at all. Only the nearest neighbours are listed, so longer bonds may be left out. HSE06 often makes so wide a gap too narrow, by a few tenths of an eV or, in the widest, by over 2 eV, so levels may lie further from one edge or both than is given, and one just inside the true gap may be missed. The edges' error also passes into the formation energies of charged states, and of those with a shallow or localised carrier."]}, "run_times": {"this_property": ["Our DFT code, r²SCAN single point (21 atoms, 45 k-points): 14 s on 4 vCPUs (AMD EPYC).", "Our DFT code, HSE06 single point with band energies (21 atoms, 18 k-points, bands at 2 k-points): 75 s on 16 vCPUs (AMD EPYC).", "Our DFT code, r²SCAN single point with band energies (21 atoms, 80 k-points, bands at 4 k-points): 8 s on 16 vCPUs (AMD EPYC).", "Our DFT code, r²SCAN DFPT Γ-point phonons, permittivity and Born charges with their ground state (21 atoms, 45 k-points, further k-points of its own for the field's response): 46 s on 16 vCPUs (AMD EPYC).", "pydefect, finite-size charge corrections, 19 runs: 2 to 3 s each on 4 vCPUs (AMD EPYC), summing to 46 s.", "Its runs, timed or not, include those on the perfect crystal, and any on an element, but not those behind its hull of competing phases."]}}